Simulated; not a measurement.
{"formula": "NbNi2Pd3", "space_group": "Cmmm", "property": "relaxed structure and formation energy", "method": {"name": "r²SCAN", "program": "dft", "known_error": "On alloys and other crystals with few anions or none in our tests, it missed measured formation enthalpies by 0.05 eV per atom and volumes by 1.5% on average. Its competing phases and elements may have used any of our builds. Put on one zero, their energies agreed within 0.13 meV per atom in nine of ten, but about one magnetic run in fifty ended in another state."}, "notes": ["A learned potential took the relaxation's first steps, and DFT finished it. No distortion of lower symmetry was looked for, except any that an order of spins or orbitals brings, so the crystal may be unstable against one.", "The hull is built from a list of measured and predicted phases of these elements, in the same method. Most of those were relaxed by a learned potential and then loosely by DFT, which in a few left the potential's cell as it was.", "In our tests the cohesive energies of 22 transition metals missed by 0.4 eV per atom on average, and a compound carries its elements' errors in proportion.", "The states at the Fermi level are averaged over about 0.1 eV.", "A label such as Pd1 counts that element's sites, in the structure's order.", "The formation energy is relative to bcc Nb, ferromagnetic fcc Ni and fcc Pd (ferromagnetic in r²SCAN, unlike the real metal; the moments lower that metal by about 10 meV per Pd atom).", "Our list of phases has no other structure of this formula, so none was compared."], "values": {"formation_energy_eV_per_atom": -0.204, "energy_above_hull_meV_per_atom": 115, "cohesive_energy_eV_per_atom": 4.88, "band_gap_eV": 0.0, "states_at_fermi_level_per_eV_per_atom": 0.73, "unenhanced_sommerfeld_coefficient_mJ_per_K2_per_mol_of_atoms": 1.72, "density_g_per_cm3": 10.59, "volume_Å3_per_atom": 13.84, "magnetic_order": "none", "dimensions_of_bonding": 3, "is_polar": false, "nearest_neighbours_Å": {"Ni–Pd": 2.63, "Nb–Ni": 2.65, "Pd–Pd": 2.65}, "neighbours": {"Nb": "4 Ni at 2.65 Å and 8 Pd (4 at 2.70 and 4 at 2.71 Å) [cuboctahedron]", "Ni": "8 Pd (2 at 2.63 and 6 at 2.71 Å), 2 Nb at 2.65 Å and 2 Ni at 2.80 Å [cuboctahedron]", "Pd1": "4 Ni at 2.63 Å, 4 Nb at 2.71 Å and 4 Pd at 2.72 Å [cuboctahedron]", "Pd2": "4 Pd (2 at 2.65 and 2 at 2.72 Å), 2 Nb at 2.70 Å and 6 Ni at 2.71 Å [cuboctahedron]"}, "shortest_distances_of_other_pairs_Å": {"Nb–Nb": 3.81}, "lowest_mixture_of_other_formulas": [{"formula": "NbPd5", "space_group": "Cmmm", "share_of_atoms": 0.5, "formation_energy_eV_per_atom": -0.357, "structure_is_from": "Alexandria"}, {"formula": "NbNi4Pd", "space_group": "F-43m", "share_of_atoms": 0.5, "formation_energy_eV_per_atom": -0.281, "structure_is_from": "Alexandria"}], "energy_above_that_mixture_meV_per_atom": 115}, "structure": {"cell": {"a": 3.85, "b": 11.316, "c": 3.813}, "sites": [["Nb", "2a", 0, 0, 0], ["Ni", "4i", 0, 0.3397, 0], ["Pd", "2c", 0.5, 0, 0.5], ["Pd", "4j", 0, 0.1695, 0.5]], "relaxed_in": "r²SCAN", "before_relaxation": {"source": "a calculated one from the Alexandria database", "space_group": "Cmmm", "cell": {"a": 3.894, "b": 11.465, "c": 3.851}, "sites": [["Nb", "2a", 0, 0, 0], ["Ni", "4i", 0, 0.3397, 0], ["Pd", "2c", 0.5, 0, 0.5], ["Pd", "4j", 0, 0.1694, 0.5]]}}, "notes_on_the_results": {"notes": ["No lower state came from starting with parallel or opposed spins. The first, coarse run had moments, which died in the relaxation."]}, "run_times": {"relaxation_and_ground_state": ["The learned potential PET-OMat, first guess at the structure, which DFT may not use (6 atoms): 8 s on 4 vCPUs (Intel Xeon).", "r²SCAN single point, 22 runs: from 10 s (6 atoms, 480 k-points, light settings) to 78 s (12 atoms, 200 k-points, spin-polarised, light settings) on 4 vCPUs (Intel Xeon), summing to 11 min.", "r²SCAN single point, 7 runs (12 atoms, spin-polarised): from 10 s (288 k-points, light settings) to 27 s (486 k-points) on 16 vCPUs, summing to 2.2 min.", "r²SCAN relaxation, 2 runs (6 atoms, 480 k-points, spin-polarised, 5 steps): 14 s each on 16 vCPUs (Intel Xeon).", "r²SCAN single point with band energies (6 atoms, 540 k-points, bands at 375 k-points): 22 s on 4 vCPUs (Intel Xeon).", "Together these used 89 vCPU-minutes."]}}